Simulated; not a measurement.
{"formula": "Li2TlI2Br", "space_group": "P-4m2", "property": "Bader charges", "method": {"name": "r²SCAN+rVV10, with Bader's analysis of the density", "program": "our DFT code", "known_error": "In our tests on over 100 crystals, our DFT code's and VASP's mean charges of an element differed by 0.01 e in the median, and by about 0.3 e at most, in perchlorates, where our DFT code's match a calculation with all the electrons."}, "notes": ["A Bader charge is not an oxidation state: in a salt it's usually smaller, and in an alloy it also counts how the atoms share the space.", "Our own script averages the atoms' charges, and gives any maximum of the density on a bond between two like atoms of a non-metal or metalloid to those atoms.", "The values leave out spin–orbit coupling.", "The remaining notes are on the crystal's structure and ground state.", "Without spin–orbit coupling, the gap in r²SCAN+rVV10 of a halide of Tl or Pb is typically about 10% too narrow.", "With spin–orbit coupling a gap in r²SCAN+rVV10 is usually too narrow, so it needn't be nearer the real one than the gap without."], "structure": {"cell": {"a": 4.246, "c": 10.324}, "sites": [["Li", "2g", 0, 0.5, 0.3674], ["Tl", "1a", 0, 0, 0], ["I", "2f", 0.5, 0.5, 0.1984], ["Br", "1d", 0, 0, 0.5]], "relaxed_in": "r²SCAN+rVV10", "starting_structure": "a calculated one, made by putting other elements into a structure from the Materials Project or the Crystallography Open Database and relaxing it with the learned potential PET-OMat"}, "values": {"mean_charges_e": {"Li": 0.89, "Tl": 0.63, "I": -0.75, "Br": -0.91}, "mean_basin_volumes_Å3": {"Li": 4.0, "Tl": 31.9, "I": 49.7, "Br": 46.6}}, "ground_state": {"method": "r²SCAN+rVV10", "program": "our DFT code", "energy_above_hull_meV_per_atom": 24, "magnetic_order": "none"}, "run_times": {"this_property": ["Our DFT code, r²SCAN+rVV10 single point with Bader charges (6 atoms, 196 k-points): 11 s on 4 vCPUs (Intel Xeon)."]}}